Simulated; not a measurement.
{"formula": "NbOTe4Cl4", "space_group": "P-1", "property": "electric field gradients and quadrupole couplings", "method": {"name": "r²SCAN+rVV10", "program": "dft", "known_error": "In our tests on 74 crystals, 83 quadrupole couplings of various elements lay typically 10% from the measured ones, and within 25% four times in five, though small ones can be far off."}, "notes": ["The gradients are for atoms at rest. Vzz is the tensor's principal value of largest size. A coupling is the size of eQVzz/h, for the isotope's tabulated quadrupole moment Q (Stone, IAEA, INDC(NDS)-0833, 2021). A site's number counts its element's sites in the structure's order.", "Spin–orbit coupling is left out, which can move the gradients at and beside Te. In our tests it moved some heavy elements' by next to nothing, and Bi's in Bi₂Se₃ by over half."], "caution": "The crystal's structure or ground state is in some doubt; see the notes after the results.", "structure": {"cell": {"a": 7.804, "b": 12.143, "c": 12.643, "alpha": 80.82, "beta": 82.1, "gamma": 79.49}, "sites": [["Nb", "2i", 0.0582, 0.2622, 0.2736], ["Nb", "2i", 0.4409, 0.7364, 0.7305], ["O", "2i", 0.1701, 0.727, 0.7287], ["O", "2i", 0.3356, 0.2522, 0.2711], ["Te", "2i", 0.0796, 0.7494, 0.0775], ["Te", "2i", 0.2156, 0.7686, 0.3869], ["Te", "2i", 0.2352, 0.3437, 0.8782], ["Te", "2i", 0.2294, 0.1517, 0.6453], ["Te", "2i", 0.252, 0.6233, 0.2396], ["Te", "2i", 0.2705, 0.3631, 0.6537], ["Te", "2i", 0.4315, 0.9286, 0.2789], ["Te", "2i", 0.4819, 0.142, 0.9191], ["Cl", "2i", 0.0397, 0.3754, 0.4129], ["Cl", "2i", 0.0812, 0.4238, 0.1363], ["Cl", "2i", 0.086, 0.0941, 0.3993], ["Cl", "2i", 0.1462, 0.1437, 0.1304], ["Cl", "2i", 0.3236, 0.878, 0.8464], ["Cl", "2i", 0.3896, 0.8854, 0.581], ["Cl", "2i", 0.433, 0.5947, 0.8824], ["Cl", "2i", 0.4914, 0.5984, 0.6088]], "relaxed_in": "r²SCAN+rVV10", "starting_structure": "a measured one from the Crystallography Open Database"}, "values": {"sites": {"Nb1": {"Vzz_1e21_V_per_m2": -17.3, "asymmetry": 0.07, "isotope": "93Nb", "quadrupole_coupling_size_MHz": 134, "highest_NQR_line_MHz": 22.3}, "Nb2": {"Vzz_1e21_V_per_m2": -16.9, "asymmetry": 0.09, "isotope": "93Nb", "quadrupole_coupling_size_MHz": 131, "highest_NQR_line_MHz": 21.8}, "O1": {"Vzz_1e21_V_per_m2": -2.05, "asymmetry": 0.18, "isotope": "17O", "quadrupole_coupling_size_MHz": 1.27, "highest_NQR_line_MHz": 0.378}, "O2": {"Vzz_1e21_V_per_m2": -2.02, "asymmetry": 0.27, "isotope": "17O", "quadrupole_coupling_size_MHz": 1.25, "highest_NQR_line_MHz": 0.37}, "Te1": {"Vzz_1e21_V_per_m2": -94.7, "asymmetry": 0.37}, "Te2": {"Vzz_1e21_V_per_m2": -71.1, "asymmetry": 0.42}, "Te3": {"Vzz_1e21_V_per_m2": -31.1, "asymmetry": 0.35}, "Te4": {"Vzz_1e21_V_per_m2": -93.6, "asymmetry": 0.27}, "Te5": {"Vzz_1e21_V_per_m2": -77.3, "asymmetry": 0.36}, "Te6": {"Vzz_1e21_V_per_m2": -86.5, "asymmetry": 0.43}, "Te7": {"Vzz_1e21_V_per_m2": -34.2, "asymmetry": 0.55}, "Te8": {"Vzz_1e21_V_per_m2": -86.7, "asymmetry": 0.36}, "Cl1": {"Vzz_1e21_V_per_m2": 7.71, "asymmetry": 0.74, "Vzz_axis": "towards a neighbouring Nb", "isotope": "35Cl", "quadrupole_coupling_size_MHz": 15.2, "highest_NQR_line_MHz": 8.28}, "Cl2": {"Vzz_1e21_V_per_m2": 7.7, "asymmetry": 0.61, "Vzz_axis": "towards a neighbouring Nb", "isotope": "35Cl", "quadrupole_coupling_size_MHz": 15.2, "highest_NQR_line_MHz": 8.06}, "Cl3": {"Vzz_1e21_V_per_m2": 7.4, "asymmetry": 0.73, "Vzz_axis": "towards a neighbouring Nb", "isotope": "35Cl", "quadrupole_coupling_size_MHz": 14.6, "highest_NQR_line_MHz": 7.94}, "Cl4": {"Vzz_1e21_V_per_m2": 8.23, "asymmetry": 0.44, "Vzz_axis": "towards a neighbouring Nb", "isotope": "35Cl", "quadrupole_coupling_size_MHz": 16.3, "highest_NQR_line_MHz": 8.39}, "Cl5": {"Vzz_1e21_V_per_m2": 8.04, "asymmetry": 0.44, "Vzz_axis": "towards a neighbouring Nb", "isotope": "35Cl", "quadrupole_coupling_size_MHz": 15.9, "highest_NQR_line_MHz": 8.19}, "Cl6": {"Vzz_1e21_V_per_m2": 8.18, "asymmetry": 0.69, "Vzz_axis": "towards a neighbouring Nb", "isotope": "35Cl", "quadrupole_coupling_size_MHz": 16.2, "highest_NQR_line_MHz": 8.7}, "Cl7": {"Vzz_1e21_V_per_m2": 7.42, "asymmetry": 0.69, "Vzz_axis": "towards a neighbouring Nb", "isotope": "35Cl", "quadrupole_coupling_size_MHz": 14.7, "highest_NQR_line_MHz": 7.89}, "Cl8": {"Vzz_1e21_V_per_m2": 7.89, "asymmetry": 0.59, "Vzz_axis": "towards a neighbouring Nb", "isotope": "35Cl", "quadrupole_coupling_size_MHz": 15.6, "highest_NQR_line_MHz": 8.23}}}, "ground_state": {"method": "r²SCAN+rVV10", "program": "dft", "energy_above_hull_meV_per_atom": 4, "magnetic_order": "none"}, "notes_on_the_results": {"notes": ["By Löwdin's projections, Cl4's p orbital along the axis of Vzz holds 1.73 electrons, and the two across it 1.87 each on average; Cl5's p orbital along the axis of Vzz holds 1.72 electrons, and the two across it 1.86 each on average; Cl6's p orbital along the axis of Vzz holds 1.72 electrons, and the two across it 1.86 each on average. These counts move charge from anions to cations, so they compare only between sites with like neighbours, and to about 0.03 electron. In our tests an imbalance of under 0.2 electron followed the gradient poorly.", "The remaining notes are on the crystal's structure and ground state.", "At its size, the gap in r²SCAN+rVV10 is typically 20 to 40% too narrow, by our tests, and can be under half the real one."]}, "run_times": {"this_property": ["r²SCAN+rVV10 single point with electric field gradients (40 atoms, 40 k-points): 74 s on 16 vCPUs (AMD EPYC).", "r²SCAN+rVV10 single point (40 atoms, 40 k-points): 68 s on 16 vCPUs (AMD EPYC).", "Together these used 38 vCPU-minutes."]}}